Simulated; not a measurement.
{"formula": "Sr6Bi2NSe", "space_group": "P2_1/c", "property": "Bader charges", "method": {"name": "r²SCAN+rVV10, with Bader's analysis of the density", "program": "our DFT code", "known_error": "In our tests on over 100 crystals, our DFT code's and VASP's mean charges of an element differed by 0.01 e in the median, and by about 0.3 e at most, in perchlorates, where our DFT code's match a calculation with all the electrons."}, "notes": ["A Bader charge is not an oxidation state: in a salt it's usually smaller, and in an alloy it also counts how the atoms share the space.", "Our own script averages the atoms' charges, and gives any maximum of the density on a bond between two like atoms of a non-metal or metalloid to those atoms.", "Electrons between the atoms, as in an electride, count as an atom's unless the density has a maximum there.", "The values leave out spin–orbit coupling."], "structure": {"cell": {"a": 7.621, "b": 7.923, "c": 13.335, "beta": 124.75}, "sites": [["Sr", "4e", 0.1469, 0.2241, 0.462], ["Sr", "4e", 0.2408, 0.6864, 0.4627], ["Sr", "4e", 0.302, 0.0178, 0.231], ["Bi", "4e", 0.2327, 0.051, 0.7492], ["N", "2a", 0, 0, 0], ["Se", "2d", 0.5, 0, 0.5]], "relaxed_in": "r²SCAN+rVV10", "starting_structure": "a calculated one from the Alexandria database"}, "values": {"mean_charges_e": {"Sr": 1.33, "Bi": -2.17, "N": -2.06, "Se": -1.59}, "mean_basin_volumes_Å3": {"Sr": 22.5, "Bi": 66.8, "N": 22.6, "Se": 39.3}}, "ground_state": {"method": "r²SCAN+rVV10", "program": "our DFT code", "energy_above_hull_meV_per_atom": 110, "magnetic_order": "none"}, "run_times": {"this_property": ["Our DFT code, r²SCAN+rVV10 single point with Bader charges (20 atoms, 150 k-points): 50 s on 16 vCPUs (Intel Xeon)."]}}